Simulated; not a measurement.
{"formula": "Li2Mn3TeO8", "space_group": "C2/c", "property": "magnetic ground state among collinear orders", "method": {"name": "r²SCAN+U (U = 1.7 eV on Mn)", "program": "dft", "known_error": "On oxides and halides with a U in our tests, it told rightly whether a magnet has a net moment or is an antiferromagnet in 158 of 184, missed measured ordered moments by 0.3 μB on average, and gave an order to 10 of 11 that really have none. Its competing phases and elements may have used any of our builds. Put on one zero, their energies agreed within 0.13 meV per atom in nine of ten, but about one magnetic run in fifty ended in another state."}, "notes": ["The moments are spins alone, and a site's is that within a sphere whose radius is about 0.4 of its atom's shortest bond.", "A label such as Mn1 counts that element's sites, in the structure's order.", "The values with spin–orbit coupling rest on a further run, with no atom moved and the spins started along c. All the others leave it out.", "In our tests on oxides, the gap in r²SCAN with a U missed measured ones by 0.5 eV on average, and was about as often too wide as too narrow."], "caution": "Some of these results are doubtful; see the notes after them.", "values": {"magnetic_order": "antiferromagnetic", "kind_of_order_is_decided_in_this_method": true, "net_moment_μB_per_formula_unit": 0.0, "site_moments_μB": {"Mn1": [4.14, -4.14], "Mn2": [3.35, -3.35], "Mn3": [3.33, -3.33], "O1": [0.04, -0.04], "O3": [0.08, -0.08], "O4": [0.07, -0.07]}, "with_spin_orbit": {"sizes_of_spin_moments_μB": {"Mn": {"from": 3.32, "to": 4.14}}}, "without_it_on_the_same_k_points": {"sizes_of_spin_moments_μB": {"Mn": {"from": 3.33, "to": 4.14}}}, "list_of_orders": [{"order": "the ground state's order (spins opposed in all of the Mn1–Mn3 pairs at 3.01 Å, none of the Mn2–Mn3 pairs at 3.01 Å, none of the Mn1–Mn3 pairs at 5.35 Å and all of the Mn2–Mn3 pairs at 5.35 Å)", "energy_meV_per_magnetic_atom": -17.9}, {"order": "spins opposed in all of the Mn1–Mn3 pairs at 3.01 Å, none of the Mn2–Mn3 pairs at 3.01 Å, half of the Mn1–Mn3 pairs at 5.35 Å and half of the Mn2–Mn3 pairs at 5.35 Å", "energy_meV_per_magnetic_atom": -16.7}, {"order": "spins opposed in all of the Mn1–Mn3 pairs at 3.01 Å, none of the Mn2–Mn3 pairs at 3.01 Å, all of the Mn1–Mn3 pairs at 5.35 Å and none of the Mn2–Mn3 pairs at 5.35 Å", "energy_meV_per_magnetic_atom": -15.4}, {"order": "parallel spins", "energy_meV_per_magnetic_atom": 0}]}, "structure": {"cell": {"a": 10.39, "b": 6.013, "c": 10.803, "beta": 109.83}, "sites": [["Li", "8f", 0.1845, 0.2406, 0.2905], ["Mn", "4a", 0, 0, 0], ["Mn", "4b", 0, 0.5, 0], ["Mn", "4c", 0.25, 0.25, 0], ["Te", "4e", 0, 0.7291, 0.25], ["O", "8f", 0.107, 0.2714, 0.6325], ["O", "8f", 0.1161, 0.0448, 0.8621], ["O", "8f", 0.117, 0.4904, 0.8634], ["O", "8f", 0.123, 0.271, 0.0906]], "relaxed_in": "r²SCAN+U (U = 1.7 eV on Mn)", "starting_structure": "a calculated one from the Materials Project"}, "ground_state": {"method": "r²SCAN+U", "program": "dft", "energy_above_hull_meV_per_atom": 26}, "notes_on_the_results": {"notes": ["By their coarse meshes of k-points, the list's energies can be several meV off.", "Another structure of this formula, one from the Materials Project in space group Cmc2_1, lies 17 meV per atom below the crystal.", "Spins are opposed in all of the Mn1–Mn3 pairs at 3.00 Å and in none of the Mn2–Mn3 pairs at 3.00 Å.", "This is the lowest state found from 36 collinear starts. The list's distances and energies, per Mn, are from rougher runs with fewer k-points, on the structure relaxed from parallel spins. With the two compared states relaxed and with the full k-points, this state lies 20 meV per Mn below parallel spins. The list leaves out further states, from −10.2 up.", "The electrons with a U may settle in several states, and this is the lowest that a search found in this cell."]}}